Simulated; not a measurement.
{"formula": "TaC", "space_group": "Fm-3m", "property": "the formation energy and the cohesive energy", "method": {"name": "the RPA on formation and cohesion, starting from the crystal as relaxed in r²SCAN", "program": "VASP 6.6.1", "as_run": ["VASP calculated the energy by the RPA, with exact exchange, on r²SCAN's orbitals, for the structure that r²SCAN relaxed, and moved no atom."], "by_quantity": ["formation energy, cohesive energy: RPA"], "in_general": "Exact exchange plus correlation in the random-phase approximation (RPA), on r²SCAN's orbitals, for the relaxed crystal, its elements and most free atoms, without vibrations. It takes metals and magnets. In our tests it missed 41 measured formation enthalpies by 0.05 eV per atom on average, and r²SCAN by 0.07. Twelve light insulators' cohesive energies were 0.1 to 0.4 eV per atom below the measurements in Goldzak et al. (2022). VASP gives the exchange and correlation energies. In a second check, our DFT code repeats them for the crystal and most elements, but no free atom. Our own scripts combine and extrapolate runs with several cutoffs, k-meshes, boxes and frozen cores.", "caveats": ["The error is judged from the changes with the k-mesh and from tests against a second program. The cohesive energy's error also has an allowance for the free atoms, which is largest, and partly a guess, for an open d shell. Both errors leave out the RPA's own error.", "The RPA's orbitals, r²SCAN's and not PBEsol's, were chosen here partly because they matched measured energies and volumes slightly better, in tests that may have included this crystal."]}, "notes": ["VASP calculated the energy by the RPA, with exact exchange, on r²SCAN's orbitals, for the structure that r²SCAN relaxed, and moved no atom.", "The error is judged from the changes with the k-mesh and from tests against a second program. The cohesive energy's error also has an allowance for the free atoms, which is largest, and partly a guess, for an open d shell. Both errors leave out the RPA's own error. The calculations went as far as 216 k-points for TaC."], "values": {"formation_energy_by_the_RPA_in_eV_per_atom": -0.73, "cohesive_energy_by_the_RPA_in_eV_per_atom": 8.31}, "structure": {"cell": {"a": 4.462}, "sites": [["Ta", "4a", 0, 0, 0], ["C", "4b", 0.5, 0.5, 0.5]], "relaxed_in": "r²SCAN", "starting_structure": "a measured one from the Crystallography Open Database"}, "notes_on_the_results": {"notes": ["Formation energy by the RPA: −0.73 ± 0.03 eV per atom, from bcc Ta (space group Im-3m) and graphite (space group P6_3/mmc), whose energies were found beforehand. Solid Ta and C are as r²SCAN+rVV10 relaxed them.", "r²SCAN itself gives a formation energy of −0.688 eV per atom.", "Cohesive energy by the RPA: 8.31 ± 0.14 eV per atom, from free atoms, without zero-point motion. For comparison, it gives 8.1 ± 0.3 for bcc Ta and 7.10 for graphite, in eV per atom.", "r²SCAN itself gives a cohesive energy of 8.47 eV per atom. On the same structure as the RPA, exact exchange alone gives 4.8 eV per atom. All of these leave out spin–orbit coupling, which lowers a free atom of Ta, whose shell is open. That alone would make a measured cohesive energy lower, by up to about 0.22 eV per atom."], "on_the_method": {"uncertainty_of_the_calculation": {"formation energy": "0.03 eV per atom", "cohesive energy": "0.14 eV per atom"}}}, "run_times": {"this_calculation": ["Choice of k-meshes: 1 s on 4 vCPUs (Intel Xeon).", "VASP, r²SCAN ground state (2 atoms, 18×18×18 k-mesh): 30 s on 16 vCPUs (AMD EPYC).", "VASP, RPA@r²SCAN total energy with its ground state (2 atoms, 32 k-points, 540 eV cutoff, all bands, 360 eV response cutoff): 51 s on 16 vCPUs (AMD EPYC).", "VASP, RPA@r²SCAN total energy at reduced cutoffs with its ground state, 3 runs (2 atoms, 400 eV cutoff, bands to 220 eV, 150 eV response cutoff): from 30 s (32 k-points) to 65 s (6×6×6 k-mesh) on 16 vCPUs, summing to 2.1 min.", "Together these used 55 vCPU-minutes."]}}